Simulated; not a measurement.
{"formula": "MgFeV(P2O7)2", "space_group": "P1", "property": "band gap and magnetic moments under pressure", "method": {"name": "r²SCAN+U (U = 2.5 eV on Fe and 1 eV on V), from cells of slightly less and more volume with the shape and atoms relaxed, at 0 K", "program": "dft", "known_error": "In our tests of r²SCAN on nine mostly stiff crystals without moments, the gap's dE/d ln V was on average 1.0 eV from the measured one and its dE/dP 7 meV per GPa, though a soft crystal's error per GPa can be many times that, and those tests say nothing of a magnet's slopes."}, "notes": ["The remaining notes are on the crystal's structure and ground state.", "In our tests on oxides, the gap in r²SCAN with a U missed measured ones by 0.5 eV on average, and was about as often too wide as too narrow.", "r²SCAN+U can choose the wrong magnetic order, or give one to a crystal that really has none."], "caution": "Some of these results are doubtful; see the notes after them.", "structure": {"cell": {"a": 4.85, "b": 6.878, "c": 8.245, "alpha": 90.44, "beta": 90.91, "gamma": 109.18}, "sites": [["Mg", "1a", -0.0012, 0.0039, -0.0023], ["Fe", "1a", 0.5796, 0.5604, 0.8564], ["V", "1a", 0.0235, 0.0294, 0.3794], ["P", "1a", 0.0252, 0.3906, 0.0886], ["P", "1a", 0.1947, 0.8153, 0.6845], ["P", "1a", 0.4203, 0.7914, 0.1873], ["P", "1a", 0.6094, 0.2113, 0.5907], ["O", "1a", 0.0719, 0.807, 0.516], ["O", "1a", 0.2034, 0.912, 0.1806], ["O", "1a", 0.202, 0.3418, 0.9485], ["O", "1a", 0.2371, 0.5541, 0.2097], ["O", "1a", 0.346, 0.6591, 0.7116], ["O", "1a", 0.4209, 0.2051, 0.4414], ["O", "1a", 0.4269, 0.0407, 0.7188], ["O", "1a", 0.5723, 0.8065, 0.0234], ["O", "1a", 0.6257, 0.8425, 0.3301], ["O", "1a", 0.6845, 0.4074, 0.6909], ["O", "1a", 0.7864, 0.4704, 0.0348], ["O", "1a", 0.8826, 0.1596, 0.5549], ["O", "1a", 0.9205, 0.1899, 0.1817], ["O", "1a", 0.9702, 0.8071, 0.8181]], "relaxed_in": "r²SCAN+U (U = 2.5 eV on Fe and 1 eV on V)", "starting_structure": "a calculated one from the Alexandria database"}, "values": {"gap_slope_with_pressure_meV_per_GPa": null, "gap_slope_with_log_volume_eV": null, "least_direct_gap_slope_with_log_volume_eV": null, "log_moment_slope_with_log_volume": 0.05, "hydrostatic_bulk_modulus_GPa": 65.4}, "ground_state": {"method": "r²SCAN+U", "program": "dft", "energy_above_hull_meV_per_atom": 27, "band_gap_eV": 1.13, "magnetic_order": "ferrimagnetic"}, "notes_on_the_results": {"notes": ["With 2% less and more volume (steps of 0.02 in ln V), and the shape and atoms relaxed, in the same magnetic order, the pressure changes by +1.35 and −1.27 GPa, which is a bulk modulus of 65.4 GPa. Each 1% of volume changes a by 0.28%, b by 0.11% and c by 0.46%, and the angles too.", "The r²SCAN+U gap changes by −18 meV when squeezed and by +28 meV when stretched. Those make no single slope. The squeezed side alone gives a dE/d ln V of 0.90 eV and the stretched side 1.41, and neither counts as a result.", "The least direct gap changes by −18 meV when squeezed and by +28 meV when stretched. Those make no single slope. The squeezed side alone gives a dE/d ln V of 0.90 eV and the stretched side 1.41, and neither counts as a result.", "The integral of the spin density's size, which is 0.34 μB per atom, changes by −0.09% when squeezed and by +0.10% when stretched, so d ln m/d ln V is 0.05. The net moment doesn't change."]}, "run_times": {"this_property": ["r²SCAN+U relaxation in a fixed cell, 9 runs (21 atoms, 160 k-points, spin-polarised): from 2.5 min (5 steps) to 4.0 min (6 steps) on 16 vCPUs (AMD EPYC), summing to 29 min.", "r²SCAN+U single point with band energies, 3 runs (21 atoms, 160 k-points, spin-polarised): from 70 s to 75 s (both of those: bands at 67 k-points) on 16 vCPUs (AMD EPYC), summing to 3.6 min.", "Together these used 8.8 vCPU-hours."]}}